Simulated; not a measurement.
{"formula": "Bi2MoO6", "space_group": "Pca2_1", "property": "core-level binding energy in X-ray photoemission", "of": {"line": "Bi 4f7/2"}, "method": {"name": "HSE06 without the valence electrons' spin–orbit coupling, with a core electron taken out of one atom in a supercell of 144 atoms, and the valence electrons relaxed (ΔSCF)", "program": "dft", "known_error": "In our tests without moments, this calculation in HSE06 put 15 measured lines of elements past Ti too low by 0.4 to 2.8 eV, so only differences between one element's crystals should be set against measurements."}, "notes": ["The hole leaves the supercell charged. The DFT code adds 0.27 eV for its periodic images, with the electrons' permittivity of 5.6 to 6.0 that it gives in r²SCAN.", "Counted from the valence band's top, an energy tells as much of that top as of the atom's charge, and a spectrum that is counted from the Fermi level would lie higher.", "The sites of Bi are numbered as the structure lists them, and a value without a site is the mean over its atoms.", "The energies are the calculation's own, with no measured line to set their scale. In the supercell, the DFT code's search for a lower state of the electrons was off. Satellites, vibrations and surfaces are left out."], "caution": "The crystal's structure or ground state is in some doubt; see the notes after the results.", "structure": {"cell": {"a": 5.54, "b": 16.318, "c": 5.551}, "sites": [["Bi", "4a", 0.0256, 0.0772, 0.0126], ["Bi", "4a", 0.0234, 0.5771, 0.5], ["Mo", "4a", 0.0073, 0.7496, 0.9806], ["O", "4a", 0.0723, 0.6431, 0.8836], ["O", "4a", 0.0816, 0.1445, 0.4004], ["O", "4a", 0.1973, 0.272, 0.7145], ["O", "4a", 0.2228, 0.7713, 0.6375], ["O", "4a", 0.2352, -0.0003, 0.7257], ["O", "4a", 0.2356, 0.4997, 0.211]], "relaxed_in": "r²SCAN", "starting_structure": "a measured one from the Crystallography Open Database"}, "values": {"binding_energy_from_the_valence_band_top_eV": 155.22, "binding_energy_from_the_valence_band_top_by_site_eV": {"Bi1": 155.21, "Bi2": 155.24}, "counted_from": "the valence band's top"}, "ground_state": {"method": "r²SCAN", "program": "dft", "energy_above_hull_meV_per_atom": 0, "magnetic_order": "none"}, "notes_on_the_results": {"notes": ["The same calculation in plain r²SCAN gives a mean of 156.97 eV. Part of that difference is the core's own, and alike in all of the element's crystals.", "The remaining notes are on the crystal's structure and ground state.", "Only estimates put some other structures of this formula higher, so one may still be lower. They rest partly on a stored DFT result in the DFT code's r²SCAN+rVV10, shifted by a fit to the scale of the DFT code's r²SCAN, and partly on a structure that a learned potential relaxed, and DFT didn't.", "Without spin–orbit coupling, a wide gap in r²SCAN of an oxide of Bi is typically within about 10% of the measured edge of absorption."]}, "run_times": {"this_property": ["HSE06 single point (36 atoms, 12 k-points): 35 s on 16 vCPUs (AMD EPYC).", "r²SCAN DFPT permittivity and Born charges with their ground state (36 atoms, 36 k-points, further k-points of its own for the field's response): 53 s on 16 vCPUs (AMD EPYC).", "pydefect, image-charge correction: 1 s on 4 vCPUs (Intel Xeon).", "HSE06 ΔSCF core-level binding energy from a ground state and a spin-polarised core-hole run, 2 runs (144 atoms, 3 k-points): 62 to 73 min each on 32 vCPUs (Intel Xeon).", "r²SCAN single point (36 atoms, 12 k-points): 24 s on 4 vCPUs (Intel Xeon).", "r²SCAN ΔSCF core-level binding energy from a ground state and a spin-polarised core-hole run, 2 runs (144 atoms, 3 k-points): 5.2 to 6.1 min each on 16 vCPUs (Intel Xeon).", "Together these used 75 vCPU-hours."]}}